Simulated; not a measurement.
{"material": "amorphous Sc₀.₈Ga₀.₂O₁.₅ on GaN", "family": "amorphous insulators on GaN and silicon carbide", "design": {"channel": "GaN", "host": "Sc", "guest": "Ga", "share": 0.2, "nitrogen": 0}, "what": "one periodic stack of amorphous Sc₀.₈Ga₀.₂O₁.₅ and GaN(0001), with two interfaces", "formula": "Ga129Sc37H18N120O78", "method": "Quenched from the melt with the learned potential PET-MAD, and partly relaxed in r²SCAN with the channel's inner planes held. The barriers use this stack's line-up, HSE06 edges for the channel, and dielectric-dependent PBE0 edges for the vibrating glass. The channel is two mirrored halves, whose backs are capped with hydrogen and face each other across a gap.", "check_against_measurements": {"summary": "Barriers for holes were compared with 18 photoemission values from three groups, mostly of simple oxides on GaN. A change of insulator within one group's values was 0.63 eV off, against 1.03 eV for predicting no change, but among the metal oxides alone it was hardly better than predicting no change. Barriers for electrons failed the same check (1.6 eV off, no better than no change), and oxynitrides, the interface's own dipole and the other properties are unchecked.", "properties": {"barrier for holes": {"bar": "missed, with an error in a change of 0.63 eV, where 0.5 was allowed and predicting no change gives 1.03", "least_change_taken_as_resolved": "0.65 eV"}}, "failed": {"barrier for electrons": "an error in a change of 1.63 eV, against a bar of 0.50 and 1.60 for predicting no change"}}, "known_limit": "Against 12 measured cases on GaN and SiC, ten of this method's conduction edges were within about 0.8 eV, as often high as low. MgO's was about 3 eV too low, and that of an oxide of Al and Ti 1.5 eV too high. So a change in the barrier for electrons between insulators was no better than predicting none.", "caveats": ["By our own rule, a cell is partly crystallised if its cations' strongest Bragg peak is over half a perfect crystal's. Glassy ones have 0.15 to 0.4 of it, and some lie between.", "The hybrid's gaps of these glasses can miss those of real films by about 2 eV either way. Silica's is 9.9 eV against a measured 8.9 (Afanas'ev and Stesmans, 2000), and MgO's barriers on GaN are 2.3 eV for holes and 0.1 for electrons, against a measured 1.2 and 2.8 (Supardan and colleagues, 2019)."], "quench_ps": 13.8, "partly_crystallised": false, "strongest_bragg_peak_of_the_cations": 0.427, "barriers_ev": {"electrons": 1.453, "holes": 1.168}, "r2scan_gap_at_one_k_point_ev": 2.378, "largest_force_left_ev_angstrom": 0.037, "structure_from_learned_potential": {"lattice_angstrom": [[9.567, 5.524, 0.0], [-9.567, 5.524, 0.0], [0.0, 0.0, 46.575]], "sites_fractional": [["Ga", 0.0049, 0.5091, 0.6024], ["Ga", 0.1683, 0.8399, 0.6044], ["Ga", 0.0032, 0.0092, 0.6039], ["Ga", 0.1677, 0.3366, 0.6023], ["Ga", 0.3322, 0.6742, 0.6024], ["Ga", 0.3346, 0.1736, 0.6023], ["Ga", 0.5029, 0.5058, 0.6006], ["Ga", 0.6683, 0.8395, 0.6009], ["Ga", 0.4984, 0.0079, 0.6024], ["Ga", 0.6673, 0.3401, 0.6012], ["Ga", 0.8357, 0.6756, 0.6023], ["Ga", 0.8381, 0.1758, 0.6006], ["N", 0.1676, 0.6755, 0.5884], ["N", 0.332, 0.0052, 0.589], ["N", 0.1685, 0.1725, 0.5884], ["N", 0.3338, 0.5058, 0.589], ["N", 0.4998, 0.8399, 0.5888], ["N", 0.4997, 0.3379, 0.5876], ["N", 0.6687, 0.6729, 0.588], ["N", 0.8368, 0.0065, 0.5884], ["N", 0.668, 0.1727, 0.5884], ["N", 0.837, 0.5078, 0.5887], ["N", 0.0035, 0.8416, 0.5893], ["N", 0.0048, 0.3424, 0.5884], ["Ga", 0.1665, 0.668, 0.5468], ["Ga", 0.3326, 0.0002, 0.547], ["Ga", 0.1666, 0.1669, 0.5468], ["Ga", 0.3329, 0.5005, 0.5468], ["Ga", 0.4997, 0.834, 0.5468], ["Ga", 0.4996, 0.3333, 0.5462], ["Ga", 0.6672, 0.6672, 0.5462], ["Ga", 0.8346, 0.0008, 0.5466], ["Ga", 0.6664, 0.1671, 0.5465], ["Ga", 0.8342, 0.5012, 0.5468], ["Ga", 0.0011, 0.8347, 0.5473], ["Ga", 0.0011, 0.3348, 0.5465], ["N", 0.0, 0.5, 0.5329], ["N", 0.1667, 0.8333, 0.5329], ["N", 0.0, 0.0, 0.5329], ["N", 0.1667, 0.3333, 0.5329], ["N", 0.3333, 0.6667, 0.5329], ["N", 0.3333, 0.1667, 0.5329], ["N", 0.5, 0.5, 0.5329], ["N", 0.6667, 0.8333, 0.5329], ["N", 0.5, 0.0, 0.5329], ["N", 0.6667, 0.3333, 0.5329], ["N", 0.8333, 0.6667, 0.5329], ["N", 0.8333, 0.1667, 0.5329], ["Ga", 0.0, 0.5, 0.4909], ["Ga", 0.1667, 0.8333, 0.4909], ["Ga", 0.0, 0.0, 0.4909], ["Ga", 0.1667, 0.3333, 0.4909], ["Ga", 0.3333, 0.6667, 0.4909], ["Ga", 0.3333, 0.1667, 0.4909], ["Ga", 0.5, 0.5, 0.4909], ["Ga", 0.6667, 0.8333, 0.4909], ["Ga", 0.5, 0.0, 0.4909], ["Ga", 0.6667, 0.3333, 0.4909], ["Ga", 0.8333, 0.6667, 0.4909], ["Ga", 0.8333, 0.1667, 0.4909], ["N", 0.1667, 0.6667, 0.4771], ["N", 0.3333, 1.0, 0.4771], ["N", 0.1667, 0.1667, 0.4771], ["N", 0.3333, 0.5, 0.4771], ["N", 0.5, 0.8333, 0.4771], ["N", 0.5, 0.3333, 0.4771], ["N", 0.6667, 0.6667, 0.4771], ["N", 0.8333, 1.0, 0.4771], ["N", 0.6667, 0.1667, 0.4771], ["N", 0.8333, 0.5, 0.4771], ["N", 0.0, 0.8333, 0.4771], ["N", 1.0, 0.3333, 0.4771], ["Ga", 0.1667, 0.6667, 0.4351], ["Ga", 0.3333, 1.0, 0.4351], ["Ga", 0.1667, 0.1667, 0.4351], ["Ga", 0.3333, 0.5, 0.4351], ["Ga", 0.5, 0.8333, 0.4351], ["Ga", 0.5, 0.3333, 0.4351], ["Ga", 0.6667, 0.6667, 0.4351], ["Ga", 0.8333, 1.0, 0.4351], ["Ga", 0.6667, 0.1667, 0.4351], ["Ga", 0.8333, 0.5, 0.4351], ["Ga", 0.0, 0.8333, 0.4351], ["Ga", 1.0, 0.3333, 0.4351], ["N", 0.0, 0.5, 0.4214], ["N", 0.1667, 0.8333, 0.4214], ["N", 0.0, 0.0, 0.4214], ["N", 0.1667, 0.3333, 0.4214], ["N", 0.3333, 0.6667, 0.4214], ["N", 0.3333, 0.1667, 0.4214], ["N", 0.5, 0.5, 0.4214], ["N", 0.6667, 0.8333, 0.4214], ["N", 0.5, 0.0, 0.4214], ["N", 0.6667, 0.3333, 0.4214], ["N", 0.8333, 0.6667, 0.4214], ["N", 0.8333, 0.1667, 0.4214], ["Ga", 0.0, 0.5, 0.3794], ["Ga", 0.1667, 0.8333, 0.3794], ["Ga", 0.0, 0.0, 0.3794], ["Ga", 0.1667, 0.3333, 0.3794], ["Ga", 0.3333, 0.6667, 0.3794], ["Ga", 0.3333, 0.1667, 0.3794], ["Ga", 0.5, 0.5, 0.3794], ["Ga", 0.6667, 0.8333, 0.3794], ["Ga", 0.5, 0.0, 0.3794], ["Ga", 0.6667, 0.3333, 0.3794], ["Ga", 0.8333, 0.6667, 0.3794], ["Ga", 0.8333, 0.1667, 0.3794], ["N", 0.1667, 0.6667, 0.3656], ["N", 0.3333, 1.0, 0.3656], ["N", 0.1667, 0.1667, 0.3656], ["N", 0.3333, 0.5, 0.3656], ["N", 0.5, 0.8333, 0.3656], ["N", 0.5, 0.3333, 0.3656], ["N", 0.6667, 0.6667, 0.3656], ["N", 0.8333, 1.0, 0.3656], ["N", 0.6667, 0.1667, 0.3656], ["N", 0.8333, 0.5, 0.3656], ["N", 0.0, 0.8333, 0.3656], ["N", 1.0, 0.3333, 0.3656], ["H", 0.3333, 1.0, 0.3437], ["H", 0.1667, 0.1667, 0.3437], ["H", 0.3333, 0.5, 0.3437], ["H", 0.5, 0.8333, 0.3437], ["H", 0.6667, 0.6667, 0.3437], ["H", 0.6667, 0.1667, 0.3437], ["H", 0.8333, 0.5, 0.3437], ["H", 0.0, 0.8333, 0.3437], ["H", 1.0, 0.3333, 0.3437], ["Ga", 0.0, 0.4981, 1.0], ["Ga", 0.1633, 0.8301, 0.0006], ["Ga", 0.9973, 0.9973, 1.0], ["Ga", 0.1657, 0.3322, 0.0], ["Ga", 0.3317, 0.6647, 0.9984], ["Ga", 0.3312, 0.1625, 0.0001], ["Ga", 0.498, 0.495, 0.0013], ["Ga", 0.6637, 0.8312, 0.9993], ["Ga", 0.4988, 0.9973, 0.9998], ["Ga", 0.6648, 0.3277, 0.9988], ["Ga", 0.8305, 0.6619, 0.9999], ["Ga", 0.8319, 0.1643, 0.0014], ["N", 0.1673, 0.6654, 0.0137], ["N", 0.3317, 0.997, 0.0135], ["N", 0.1664, 0.1658, 0.0136], ["N", 0.332, 0.498, 0.0136], ["N", 0.497, 0.8302, 0.0134], ["N", 0.4983, 0.3286, 0.0137], ["N", 0.6646, 0.6647, 0.0132], ["N", 0.8302, 0.9954, 0.0139], ["N", 0.6652, 0.1643, 0.014], ["N", 0.831, 0.4944, 0.0134], ["N", 0.9955, 0.83, 0.0139], ["N", 0.9996, 0.3317, 0.0138], ["Ga", 0.1672, 0.6666, 0.0555], ["Ga", 0.3333, 0.9997, 0.0556], ["Ga", 0.1668, 0.1668, 0.0556], ["Ga", 0.333, 0.5, 0.0556], ["Ga", 0.4994, 0.8327, 0.0553], ["Ga", 0.5001, 0.3325, 0.0557], ["Ga", 0.6669, 0.667, 0.0555], ["Ga", 0.8329, 0.999, 0.0557], ["Ga", 0.6664, 0.1667, 0.0557], ["Ga", 0.833, 0.499, 0.0554], ["Ga", 0.9992, 0.8329, 0.0557], ["Ga", 0.0003, 0.3335, 0.0558], ["N", 0.0, 0.5, 0.0695], ["N", 0.1667, 0.8333, 0.0695], ["N", 0.0, 0.0, 0.0695], ["N", 0.1667, 0.3333, 0.0695], ["N", 0.3333, 0.6667, 0.0695], ["N", 0.3333, 0.1667, 0.0695], ["N", 0.5, 0.5, 0.0695], ["N", 0.6667, 0.8333, 0.0695], ["N", 0.5, 0.0, 0.0695], ["N", 0.6667, 0.3333, 0.0695], ["N", 0.8333, 0.6667, 0.0695], ["N", 0.8333, 0.1667, 0.0695], ["Ga", 0.0, 0.5, 0.1115], ["Ga", 0.1667, 0.8333, 0.1115], ["Ga", 0.0, 0.0, 0.1115], ["Ga", 0.1667, 0.3333, 0.1115], ["Ga", 0.3333, 0.6667, 0.1115], ["Ga", 0.3333, 0.1667, 0.1115], ["Ga", 0.5, 0.5, 0.1115], ["Ga", 0.6667, 0.8333, 0.1115], ["Ga", 0.5, 0.0, 0.1115], ["Ga", 0.6667, 0.3333, 0.1115], ["Ga", 0.8333, 0.6667, 0.1115], ["Ga", 0.8333, 0.1667, 0.1115], ["N", 0.1667, 0.6667, 0.1253], ["N", 0.3333, 1.0, 0.1253], ["N", 0.1667, 0.1667, 0.1253], ["N", 0.3333, 0.5, 0.1253], ["N", 0.5, 0.8333, 0.1253], ["N", 0.5, 0.3333, 0.1253], ["N", 0.6667, 0.6667, 0.1253], ["N", 0.8333, 1.0, 0.1253], ["N", 0.6667, 0.1667, 0.1253], ["N", 0.8333, 0.5, 0.1253], ["N", 0.0, 0.8333, 0.1253], ["N", 1.0, 0.3333, 0.1253], ["Ga", 0.1667, 0.6667, 0.1673], ["Ga", 0.3333, 1.0, 0.1673], ["Ga", 0.1667, 0.1667, 0.1673], ["Ga", 0.3333, 0.5, 0.1673], ["Ga", 0.5, 0.8333, 0.1673], ["Ga", 0.5, 0.3333, 0.1673], ["Ga", 0.6667, 0.6667, 0.1673], ["Ga", 0.8333, 1.0, 0.1673], ["Ga", 0.6667, 0.1667, 0.1673], ["Ga", 0.8333, 0.5, 0.1673], ["Ga", 0.0, 0.8333, 0.1673], ["Ga", 1.0, 0.3333, 0.1673], ["N", 0.0, 0.5, 0.181], ["N", 0.1667, 0.8333, 0.181], ["N", 0.0, 0.0, 0.181], ["N", 0.1667, 0.3333, 0.181], ["N", 0.3333, 0.6667, 0.181], ["N", 0.3333, 0.1667, 0.181], ["N", 0.5, 0.5, 0.181], ["N", 0.6667, 0.8333, 0.181], ["N", 0.5, 0.0, 0.181], ["N", 0.6667, 0.3333, 0.181], ["N", 0.8333, 0.6667, 0.181], ["N", 0.8333, 0.1667, 0.181], ["Ga", 0.0, 0.5, 0.2231], ["Ga", 0.1667, 0.8333, 0.2231], ["Ga", 0.0, 0.0, 0.2231], ["Ga", 0.1667, 0.3333, 0.2231], ["Ga", 0.3333, 0.6667, 0.2231], ["Ga", 0.3333, 0.1667, 0.2231], ["Ga", 0.5, 0.5, 0.2231], ["Ga", 0.6667, 0.8333, 0.2231], ["Ga", 0.5, 0.0, 0.2231], ["Ga", 0.6667, 0.3333, 0.2231], ["Ga", 0.8333, 0.6667, 0.2231], ["Ga", 0.8333, 0.1667, 0.2231], ["N", 0.1667, 0.6667, 0.2368], ["N", 0.3333, 1.0, 0.2368], ["N", 0.1667, 0.1667, 0.2368], ["N", 0.3333, 0.5, 0.2368], ["N", 0.5, 0.8333, 0.2368], ["N", 0.5, 0.3333, 0.2368], ["N", 0.6667, 0.6667, 0.2368], ["N", 0.8333, 1.0, 0.2368], ["N", 0.6667, 0.1667, 0.2368], ["N", 0.8333, 0.5, 0.2368], ["N", 0.0, 0.8333, 0.2368], ["N", 1.0, 0.3333, 0.2368], ["H", 0.3333, 1.0, 0.2587], ["H", 0.1667, 0.1667, 0.2587], ["H", 0.3333, 0.5, 0.2587], ["H", 0.5, 0.8333, 0.2587], ["H", 0.6667, 0.6667, 0.2587], ["H", 0.6667, 0.1667, 0.2587], ["H", 0.8333, 0.5, 0.2587], ["H", 0.0, 0.8333, 0.2587], ["H", 1.0, 0.3333, 0.2587], ["O", 0.8434, 0.1823, 0.6402], ["Sc", 0.0588, 0.2987, 0.7332], ["O", 0.6698, 0.527, 0.6864], ["Sc", 0.3337, 0.5118, 0.6622], ["O", 0.6424, 0.828, 0.9589], ["O", 0.8409, 0.546, 0.9065], ["Sc", 0.8375, 0.5148, 0.6628], ["Sc", 0.5027, 0.6462, 0.9396], ["O", 0.8336, 0.8274, 0.6951], ["Sc", 0.6717, 0.0196, 0.6563], ["Sc", 0.0128, 0.8601, 0.6677], ["O", 0.8206, 0.6311, 0.9607], ["Sc", 0.9968, 0.6604, 0.9396], ["Sc", 0.697, 0.5163, 0.7788], ["O", 0.3362, 0.6457, 0.9588], ["O", 0.8701, 0.2805, 0.7423], ["O", 0.3435, 0.1769, 0.8052], ["Sc", 0.6788, 0.0083, 0.9397], ["Sc", 0.6112, 0.7352, 0.7654], ["Sc", 0.4656, 0.4609, 0.8812], ["O", 0.3471, 0.1901, 0.6423], ["O", 0.5289, 0.5615, 0.7363], ["O", 0.4798, 0.1651, 0.8539], ["Ga", 0.1776, 0.824, 0.8844], ["O", 0.9833, 0.1126, 0.7522], ["Sc", 0.496, 0.1636, 0.7827], ["O", 0.1352, 0.6492, 0.909], ["O", 0.7164, 0.4462, 0.7366], ["O", 0.6702, 0.8496, 0.6405], ["Sc", 0.1503, 0.9866, 0.9377], ["O", 0.664, 0.373, 0.6397], ["Sc", 0.9751, 0.7991, 0.8305], ["O", 0.3423, 0.4918, 0.9131], ["Ga", 0.6722, 0.9805, 0.8202], ["O", 0.1826, 0.5094, 0.6921], ["O", 0.8452, 0.3608, 0.6856], ["O", 0.8051, 0.6341, 0.8128], ["O", 0.7032, 0.9332, 0.747], ["O", 0.1795, 0.0301, 0.6867], ["O", 0.9826, 0.6788, 0.6904], ["O", 0.5045, 0.5117, 0.6407], ["O", 0.3487, 0.3498, 0.6862], ["O", 0.625, 0.1089, 0.908], ["O", 0.0239, 0.5169, 0.9606], ["O", 0.3363, 0.812, 0.8646], ["Sc", 0.9859, 0.504, 0.8797], ["Sc", 0.344, 0.35, 0.7833], ["Ga", 0.3042, 0.1446, 0.8437], ["O", 0.4841, 0.6617, 0.6868], ["Sc", 0.667, 0.4781, 0.936], ["O", 0.0056, 0.8359, 0.9088], ["Sc", 0.4902, 0.1454, 0.9348], ["O", 0.3516, 0.8682, 0.6939], ["Ga", 0.1712, 0.1797, 0.6682], ["O", 0.7822, 0.7089, 0.7563], ["O", 0.6967, 0.0233, 0.6973], ["O", 0.9967, 0.345, 0.9079], ["O", 0.2471, 0.4048, 0.75], ["O", 0.3009, 0.3045, 0.8574], ["O", 0.6591, 0.021, 0.8573], ["O", 0.8454, 0.1052, 0.8035], ["Sc", 0.5171, 0.9195, 0.7233], ["Sc", 0.3588, 0.0343, 0.6723], ["O", 0.1456, 0.1473, 0.9133], ["O", 0.6376, 0.8086, 0.8077], ["Sc", 0.6615, 0.3434, 0.8422], ["O", 0.5759, 0.1066, 0.7429], ["O", 0.6246, 0.4901, 0.8567], ["O", 0.6396, 0.3124, 0.959], ["O", 0.0298, 0.0248, 0.643], ["Ga", 0.8206, 0.6965, 0.8931], ["O", 0.8457, 0.0371, 0.909], ["Sc", 0.7499, 0.1145, 0.7676], ["O", 0.1528, 0.9818, 0.8588], ["Sc", 0.1905, 0.6937, 0.6717], ["O", 0.165, 0.3358, 0.9591], ["O", 0.3182, 0.981, 0.9066], ["O", 0.8406, 0.694, 0.6421], ["Sc", 0.6584, 0.6936, 0.6665], ["O", 0.8217, 0.3402, 0.8608], ["O", 0.8338, 0.1516, 0.9619], ["Ga", 0.3214, 0.6452, 0.8582], ["O", 0.1628, 0.3287, 0.643], ["O", 0.504, 0.0249, 0.6421], ["O", 0.3264, 0.1527, 0.959], ["O", 0.4683, 0.6202, 0.8561], ["O", 0.0134, 0.9507, 0.8053], ["Sc", 0.8295, 0.1769, 0.8811], ["O", 0.4369, 0.7457, 0.7469], ["Sc", 0.8115, 0.6477, 0.7189], ["Sc", 0.6436, 0.6557, 0.831], ["Sc", 0.3198, 0.315, 0.936], ["O", 0.1757, 0.8434, 0.6451], ["O", 0.1399, 0.83, 0.9614], ["O", 0.8401, 0.8065, 0.8613], ["Sc", 0.4872, 0.0131, 0.8754], ["O", 0.3046, 0.658, 0.6415], ["O", 0.5161, 0.0122, 0.9603], ["O", 0.1503, 0.2754, 0.8054], ["Sc", 0.995, 0.1721, 0.9372], ["O", 0.0207, 0.1932, 0.6942], ["O", 0.4963, 0.4847, 0.9606], ["O", 0.4844, 0.3275, 0.9131], ["O", 0.007, 0.5133, 0.6427], ["O", 0.531, 0.5323, 0.795], ["O", 0.6418, 0.6297, 0.9099], ["Sc", 0.1647, 0.5054, 0.9337], ["O", 0.1547, 0.4864, 0.8537], ["O", 0.5167, 0.2305, 0.6915], ["O", 0.0397, 0.6928, 0.8591], ["O", 0.9895, 0.1634, 0.8599], ["O", 0.4424, 0.2839, 0.7564], ["O", 0.5809, 0.0456, 0.7966], ["Ga", 0.145, 0.3148, 0.8442], ["Sc", 0.7144, 0.2796, 0.718], ["Sc", 0.8563, 0.9992, 0.7164], ["O", 0.658, 0.334, 0.7992], ["Sc", 0.4994, 0.3821, 0.7194], ["O", 0.0138, 0.02, 0.9609], ["Sc", 0.9914, 0.3353, 0.6663], ["Ga", 0.5059, 0.3478, 0.6603], ["Sc", 0.0026, 0.0136, 0.8818], ["Sc", 0.364, 0.5763, 0.7241], ["Ga", 0.0034, 0.0974, 0.793]]}, "structure_after_r2scan": {"lattice_angstrom": [[9.567, 5.524, 0.0], [-9.567, 5.524, 0.0], [0.0, 0.0, 46.575]], "sites_fractional": [["Ga", 0.0051, 0.5061, 0.6027], ["Ga", 0.1686, 0.8372, 0.6046], ["Ga", 0.0038, 0.0063, 0.604], ["Ga", 0.1679, 0.3338, 0.6026], ["Ga", 0.3326, 0.6715, 0.6027], ["Ga", 0.3349, 0.1711, 0.6024], ["Ga", 0.5031, 0.5033, 0.6008], ["Ga", 0.6688, 0.8368, 0.6012], ["Ga", 0.4984, 0.0053, 0.6024], ["Ga", 0.6676, 0.3378, 0.6014], ["Ga", 0.8363, 0.6732, 0.6026], ["Ga", 0.8378, 0.1726, 0.601], ["N", 0.1679, 0.6729, 0.5887], ["N", 0.332, 0.003, 0.5891], ["N", 0.169, 0.1703, 0.5886], ["N", 0.3341, 0.5034, 0.5892], ["N", 0.5003, 0.8376, 0.589], ["N", 0.5002, 0.3358, 0.5877], ["N", 0.6692, 0.6705, 0.5882], ["N", 0.8372, 0.0041, 0.5886], ["N", 0.6683, 0.1705, 0.5885], ["N", 0.8375, 0.5056, 0.589], ["N", 0.004, 0.8392, 0.5895], ["N", 0.0047, 0.3394, 0.5887], ["Ga", 0.1667, 0.6679, 0.547], ["Ga", 0.3326, 0.9999, 0.5471], ["Ga", 0.1668, 0.1669, 0.5469], ["Ga", 0.333, 0.5003, 0.547], ["Ga", 0.4997, 0.8338, 0.5469], ["Ga", 0.4997, 0.3332, 0.5463], ["Ga", 0.6675, 0.6672, 0.5464], ["Ga", 0.8346, 0.0005, 0.5468], ["Ga", 0.6666, 0.167, 0.5466], ["Ga", 0.8343, 0.5011, 0.547], ["Ga", 0.0012, 0.8345, 0.5474], ["Ga", 0.0011, 0.3346, 0.5467], ["N", 0.0, 0.5, 0.5329], ["N", 0.1667, 0.8333, 0.5329], ["N", 0.0, 0.0, 0.5329], ["N", 0.1667, 0.3333, 0.5329], ["N", 0.3333, 0.6667, 0.5329], ["N", 0.3333, 0.1667, 0.5329], ["N", 0.5, 0.5, 0.5329], ["N", 0.6667, 0.8333, 0.5329], ["N", 0.5, 0.0, 0.5329], ["N", 0.6667, 0.3333, 0.5329], ["N", 0.8333, 0.6667, 0.5329], ["N", 0.8333, 0.1667, 0.5329], ["Ga", 0.0, 0.5, 0.4909], ["Ga", 0.1667, 0.8333, 0.4909], ["Ga", 0.0, 0.0, 0.4909], ["Ga", 0.1667, 0.3333, 0.4909], ["Ga", 0.3333, 0.6667, 0.4909], ["Ga", 0.3333, 0.1667, 0.4909], ["Ga", 0.5, 0.5, 0.4909], ["Ga", 0.6667, 0.8333, 0.4909], ["Ga", 0.5, 0.0, 0.4909], ["Ga", 0.6667, 0.3333, 0.4909], ["Ga", 0.8333, 0.6667, 0.4909], ["Ga", 0.8333, 0.1667, 0.4909], ["N", 0.1667, 0.6667, 0.4771], ["N", 0.3333, 1.0, 0.4771], ["N", 0.1667, 0.1667, 0.4771], ["N", 0.3333, 0.5, 0.4771], ["N", 0.5, 0.8333, 0.4771], ["N", 0.5, 0.3333, 0.4771], ["N", 0.6667, 0.6667, 0.4771], ["N", 0.8333, 1.0, 0.4771], ["N", 0.6667, 0.1667, 0.4771], ["N", 0.8333, 0.5, 0.4771], ["N", 0.0, 0.8333, 0.4771], ["N", 1.0, 0.3333, 0.4771], ["Ga", 0.1667, 0.6667, 0.4351], ["Ga", 0.3333, 1.0, 0.4351], ["Ga", 0.1667, 0.1667, 0.4351], ["Ga", 0.3333, 0.5, 0.4351], ["Ga", 0.5, 0.8333, 0.4351], ["Ga", 0.5, 0.3333, 0.4351], ["Ga", 0.6667, 0.6667, 0.4351], ["Ga", 0.8333, 1.0, 0.4351], ["Ga", 0.6667, 0.1667, 0.4351], ["Ga", 0.8333, 0.5, 0.4351], ["Ga", 0.0, 0.8333, 0.4351], ["Ga", 1.0, 0.3333, 0.4351], ["N", 0.0, 0.5, 0.4214], ["N", 0.1667, 0.8333, 0.4214], ["N", 0.0, 0.0, 0.4214], ["N", 0.1667, 0.3333, 0.4214], ["N", 0.3333, 0.6667, 0.4214], ["N", 0.3333, 0.1667, 0.4214], ["N", 0.5, 0.5, 0.4214], ["N", 0.6667, 0.8333, 0.4214], ["N", 0.5, 0.0, 0.4214], ["N", 0.6667, 0.3333, 0.4214], ["N", 0.8333, 0.6667, 0.4214], ["N", 0.8333, 0.1667, 0.4214], ["Ga", 0.0, 0.5, 0.3794], ["Ga", 0.1667, 0.8333, 0.3794], ["Ga", 0.0, 0.0, 0.3794], ["Ga", 0.1667, 0.3333, 0.3794], ["Ga", 0.3333, 0.6667, 0.3794], ["Ga", 0.3333, 0.1667, 0.3794], ["Ga", 0.5, 0.5, 0.3794], ["Ga", 0.6667, 0.8333, 0.3794], ["Ga", 0.5, 0.0, 0.3794], ["Ga", 0.6667, 0.3333, 0.3794], ["Ga", 0.8333, 0.6667, 0.3794], ["Ga", 0.8333, 0.1667, 0.3794], ["N", 0.1667, 0.6667, 0.3656], ["N", 0.3333, 1.0, 0.3656], ["N", 0.1667, 0.1667, 0.3656], ["N", 0.3333, 0.5, 0.3656], ["N", 0.5, 0.8333, 0.3656], ["N", 0.5, 0.3333, 0.3656], ["N", 0.6667, 0.6667, 0.3656], ["N", 0.8333, 1.0, 0.3656], ["N", 0.6667, 0.1667, 0.3656], ["N", 0.8333, 0.5, 0.3656], ["N", 0.0, 0.8333, 0.3656], ["N", 1.0, 0.3333, 0.3656], ["H", 0.3333, 1.0, 0.3437], ["H", 0.1667, 0.1667, 0.3437], ["H", 0.3333, 0.5, 0.3437], ["H", 0.5, 0.8333, 0.3437], ["H", 0.6667, 0.6667, 0.3437], ["H", 0.6667, 0.1667, 0.3437], ["H", 0.8333, 0.5, 0.3437], ["H", 0.0, 0.8333, 0.3437], ["H", 1.0, 0.3333, 0.3437], ["Ga", 0.0, 0.4964, 0.0001], ["Ga", 0.1627, 0.8282, 0.0007], ["Ga", 0.997, 0.9957, 0.0001], ["Ga", 0.1654, 0.3302, 0.0001], ["Ga", 0.3318, 0.6628, 0.9985], ["Ga", 0.3309, 0.1605, 0.0002], ["Ga", 0.4976, 0.4931, 0.0012], ["Ga", 0.6633, 0.829, 0.9993], ["Ga", 0.4988, 0.9957, 0.9999], ["Ga", 0.6643, 0.3258, 0.999], ["Ga", 0.8303, 0.6597, 0.9999], ["Ga", 0.8315, 0.1624, 0.0013], ["N", 0.1674, 0.6639, 0.0137], ["N", 0.3315, 0.9953, 0.0135], ["N", 0.1663, 0.1641, 0.0137], ["N", 0.3319, 0.4963, 0.0136], ["N", 0.497, 0.8286, 0.0134], ["N", 0.498, 0.3269, 0.0137], ["N", 0.6643, 0.6627, 0.0132], ["N", 0.8298, 0.9937, 0.0139], ["N", 0.6652, 0.1626, 0.0141], ["N", 0.8309, 0.4925, 0.0136], ["N", 0.9951, 0.8282, 0.014], ["N", 0.9995, 0.3297, 0.0137], ["Ga", 0.1674, 0.6665, 0.0555], ["Ga", 0.3333, 0.9995, 0.0556], ["Ga", 0.1668, 0.1667, 0.0556], ["Ga", 0.333, 0.4999, 0.0555], ["Ga", 0.4994, 0.8326, 0.0553], ["Ga", 0.5, 0.3323, 0.0556], ["Ga", 0.6669, 0.6668, 0.0554], ["Ga", 0.8327, 0.9987, 0.0557], ["Ga", 0.6664, 0.1666, 0.0557], ["Ga", 0.8329, 0.4987, 0.0554], ["Ga", 0.9991, 0.8327, 0.0556], ["Ga", 0.0002, 0.3332, 0.0557], ["N", 0.0, 0.5, 0.0695], ["N", 0.1667, 0.8333, 0.0695], ["N", 0.0, 0.0, 0.0695], ["N", 0.1667, 0.3333, 0.0695], ["N", 0.3333, 0.6667, 0.0695], ["N", 0.3333, 0.1667, 0.0695], ["N", 0.5, 0.5, 0.0695], ["N", 0.6667, 0.8333, 0.0695], ["N", 0.5, 0.0, 0.0695], ["N", 0.6667, 0.3333, 0.0695], ["N", 0.8333, 0.6667, 0.0695], ["N", 0.8333, 0.1667, 0.0695], ["Ga", 0.0, 0.5, 0.1115], ["Ga", 0.1667, 0.8333, 0.1115], ["Ga", 0.0, 0.0, 0.1115], ["Ga", 0.1667, 0.3333, 0.1115], ["Ga", 0.3333, 0.6667, 0.1115], ["Ga", 0.3333, 0.1667, 0.1115], ["Ga", 0.5, 0.5, 0.1115], ["Ga", 0.6667, 0.8333, 0.1115], ["Ga", 0.5, 0.0, 0.1115], ["Ga", 0.6667, 0.3333, 0.1115], ["Ga", 0.8333, 0.6667, 0.1115], ["Ga", 0.8333, 0.1667, 0.1115], ["N", 0.1667, 0.6667, 0.1253], ["N", 0.3333, 1.0, 0.1253], ["N", 0.1667, 0.1667, 0.1253], ["N", 0.3333, 0.5, 0.1253], ["N", 0.5, 0.8333, 0.1253], ["N", 0.5, 0.3333, 0.1253], ["N", 0.6667, 0.6667, 0.1253], ["N", 0.8333, 1.0, 0.1253], ["N", 0.6667, 0.1667, 0.1253], ["N", 0.8333, 0.5, 0.1253], ["N", 0.0, 0.8333, 0.1253], ["N", 1.0, 0.3333, 0.1253], ["Ga", 0.1667, 0.6667, 0.1673], ["Ga", 0.3333, 1.0, 0.1673], ["Ga", 0.1667, 0.1667, 0.1673], ["Ga", 0.3333, 0.5, 0.1673], ["Ga", 0.5, 0.8333, 0.1673], ["Ga", 0.5, 0.3333, 0.1673], ["Ga", 0.6667, 0.6667, 0.1673], ["Ga", 0.8333, 1.0, 0.1673], ["Ga", 0.6667, 0.1667, 0.1673], ["Ga", 0.8333, 0.5, 0.1673], ["Ga", 0.0, 0.8333, 0.1673], ["Ga", 1.0, 0.3333, 0.1673], ["N", 0.0, 0.5, 0.181], ["N", 0.1667, 0.8333, 0.181], ["N", 0.0, 0.0, 0.181], ["N", 0.1667, 0.3333, 0.181], ["N", 0.3333, 0.6667, 0.181], ["N", 0.3333, 0.1667, 0.181], ["N", 0.5, 0.5, 0.181], ["N", 0.6667, 0.8333, 0.181], ["N", 0.5, 0.0, 0.181], ["N", 0.6667, 0.3333, 0.181], ["N", 0.8333, 0.6667, 0.181], ["N", 0.8333, 0.1667, 0.181], ["Ga", 0.0, 0.5, 0.2231], ["Ga", 0.1667, 0.8333, 0.2231], ["Ga", 0.0, 0.0, 0.2231], ["Ga", 0.1667, 0.3333, 0.2231], ["Ga", 0.3333, 0.6667, 0.2231], ["Ga", 0.3333, 0.1667, 0.2231], ["Ga", 0.5, 0.5, 0.2231], ["Ga", 0.6667, 0.8333, 0.2231], ["Ga", 0.5, 0.0, 0.2231], ["Ga", 0.6667, 0.3333, 0.2231], ["Ga", 0.8333, 0.6667, 0.2231], ["Ga", 0.8333, 0.1667, 0.2231], ["N", 0.1667, 0.6667, 0.2368], ["N", 0.3333, 1.0, 0.2368], ["N", 0.1667, 0.1667, 0.2368], ["N", 0.3333, 0.5, 0.2368], ["N", 0.5, 0.8333, 0.2368], ["N", 0.5, 0.3333, 0.2368], ["N", 0.6667, 0.6667, 0.2368], ["N", 0.8333, 1.0, 0.2368], ["N", 0.6667, 0.1667, 0.2368], ["N", 0.8333, 0.5, 0.2368], ["N", 0.0, 0.8333, 0.2368], ["N", 1.0, 0.3333, 0.2368], ["H", 0.3333, 1.0, 0.2587], ["H", 0.1667, 0.1667, 0.2587], ["H", 0.3333, 0.5, 0.2587], ["H", 0.5, 0.8333, 0.2587], ["H", 0.6667, 0.6667, 0.2587], ["H", 0.6667, 0.1667, 0.2587], ["H", 0.8333, 0.5, 0.2587], ["H", 0.0, 0.8333, 0.2587], ["H", 1.0, 0.3333, 0.2587], ["O", 0.8413, 0.1754, 0.6406], ["Sc", 0.0554, 0.2821, 0.7338], ["O", 0.6689, 0.5184, 0.6865], ["Sc", 0.335, 0.5074, 0.6623], ["O", 0.6402, 0.8219, 0.9591], ["O", 0.84, 0.5393, 0.9068], ["Sc", 0.8378, 0.5072, 0.663], ["Sc", 0.5016, 0.64, 0.9392], ["O", 0.832, 0.8184, 0.6955], ["Sc", 0.6683, 0.0123, 0.6562], ["Sc", 0.0124, 0.8535, 0.668], ["O", 0.8194, 0.6245, 0.9609], ["Sc", 0.9958, 0.6549, 0.9397], ["Sc", 0.6919, 0.5011, 0.7786], ["O", 0.336, 0.6394, 0.9591], ["O", 0.8634, 0.2583, 0.7422], ["O", 0.3411, 0.1663, 0.8056], ["Sc", 0.678, 0.0027, 0.9397], ["Sc", 0.6072, 0.7218, 0.7653], ["Sc", 0.4626, 0.4504, 0.8814], ["O", 0.3466, 0.1856, 0.6424], ["O", 0.5245, 0.5453, 0.737], ["O", 0.48, 0.1586, 0.8544], ["Ga", 0.1766, 0.8183, 0.8845], ["O", 0.985, 0.096, 0.7518], ["Sc", 0.4894, 0.1488, 0.7829], ["O", 0.1338, 0.6425, 0.9093], ["O", 0.7137, 0.4323, 0.7363], ["O", 0.6698, 0.8434, 0.6409], ["Sc", 0.1482, 0.981, 0.9377], ["O", 0.664, 0.3662, 0.6399], ["Sc", 0.9709, 0.7856, 0.8306], ["O", 0.3408, 0.4853, 0.9134], ["Ga", 0.668, 0.9664, 0.8208], ["O", 0.1848, 0.5035, 0.692], ["O", 0.8471, 0.3553, 0.6863], ["O", 0.8006, 0.6186, 0.8133], ["O", 0.6984, 0.92, 0.7466], ["O", 0.1799, 0.0241, 0.6869], ["O", 0.9829, 0.6716, 0.6905], ["O", 0.5055, 0.507, 0.6409], ["O", 0.3498, 0.3436, 0.6863], ["O", 0.6229, 0.1018, 0.9081], ["O", 0.024, 0.5125, 0.9609], ["O", 0.3354, 0.8022, 0.866], ["Sc", 0.9855, 0.496, 0.8798], ["Sc", 0.3404, 0.3374, 0.7832], ["Ga", 0.3035, 0.1357, 0.8441], ["O", 0.486, 0.6547, 0.6874], ["Sc", 0.6658, 0.4716, 0.9361], ["O", 0.0042, 0.8286, 0.9091], ["Sc", 0.4883, 0.1392, 0.9347], ["O", 0.349, 0.8607, 0.694], ["Ga", 0.1739, 0.1736, 0.6678], ["O", 0.7779, 0.6944, 0.7566], ["O", 0.692, 0.0188, 0.6974], ["O", 0.9953, 0.3381, 0.9085], ["O", 0.2438, 0.3918, 0.7502], ["O", 0.2975, 0.2942, 0.8577], ["O", 0.6576, 0.0101, 0.8578], ["O", 0.8399, 0.0895, 0.8032], ["Sc", 0.5118, 0.9054, 0.7232], ["Sc", 0.3576, 0.0268, 0.6721], ["O", 0.1434, 0.1408, 0.9134], ["O", 0.6335, 0.7953, 0.8077], ["Sc", 0.6615, 0.336, 0.8419], ["O", 0.569, 0.0918, 0.7434], ["O", 0.622, 0.4795, 0.8574], ["O", 0.6366, 0.3068, 0.9594], ["O", 0.0308, 0.0192, 0.6431], ["Ga", 0.8183, 0.6879, 0.8932], ["O", 0.8438, 0.0309, 0.9093], ["Sc", 0.7388, 0.0983, 0.7681], ["O", 0.1527, 0.973, 0.8594], ["Sc", 0.1889, 0.6863, 0.672], ["O", 0.164, 0.3307, 0.9593], ["O", 0.3169, 0.9747, 0.9072], ["O", 0.8414, 0.6882, 0.6423], ["Sc", 0.6596, 0.6867, 0.6667], ["O", 0.8204, 0.3328, 0.8613], ["O", 0.8322, 0.1463, 0.962], ["Ga", 0.3193, 0.6347, 0.8595], ["O", 0.164, 0.3238, 0.6433], ["O", 0.5011, 0.0176, 0.6421], ["O", 0.3244, 0.1475, 0.9592], ["O", 0.4674, 0.612, 0.8569], ["O", 0.0102, 0.9386, 0.8058], ["Sc", 0.827, 0.1687, 0.881], ["O", 0.433, 0.7311, 0.7469], ["Sc", 0.8102, 0.6365, 0.7191], ["Sc", 0.6392, 0.6422, 0.831], ["Sc", 0.3172, 0.3083, 0.9359], ["O", 0.1752, 0.838, 0.6453], ["O", 0.1369, 0.8249, 0.9617], ["O", 0.8387, 0.7966, 0.8614], ["Sc", 0.4862, 0.005, 0.8755], ["O", 0.3057, 0.6531, 0.6418], ["O", 0.5159, 0.0083, 0.9606], ["O", 0.1457, 0.2628, 0.8054], ["Sc", 0.9936, 0.1676, 0.937], ["O", 0.0185, 0.1843, 0.6943], ["O", 0.4954, 0.4803, 0.9607], ["O", 0.4821, 0.3206, 0.9136], ["O", 0.0069, 0.5065, 0.6429], ["O", 0.5274, 0.518, 0.7954], ["O", 0.6403, 0.6216, 0.9101], ["Sc", 0.1643, 0.5001, 0.9339], ["O", 0.1532, 0.4757, 0.8544], ["O", 0.5168, 0.2211, 0.6913], ["O", 0.039, 0.6849, 0.8594], ["O", 0.987, 0.1544, 0.8602], ["O", 0.4395, 0.2709, 0.7567], ["O", 0.5732, 0.03, 0.7978], ["Ga", 0.1422, 0.3043, 0.8441], ["Sc", 0.7111, 0.2631, 0.7176], ["Sc", 0.8513, 0.9899, 0.7163], ["O", 0.6535, 0.3195, 0.799], ["Sc", 0.4978, 0.3683, 0.7196], ["O", 0.013, 0.0161, 0.9611], ["Sc", 0.9913, 0.3276, 0.6666], ["Ga", 0.5069, 0.343, 0.6605], ["Sc", 0.001, 0.0051, 0.8817], ["Sc", 0.361, 0.5618, 0.7241], ["Ga", 0.9993, 0.0839, 0.7928]]}, "definitions": "The barrier for holes is the channel's valence edge less the insulator's, and that for electrons is the insulator's conduction edge less the channel's. By our own rule, the glass's valence edge passes over one filled level for every 20 anions, which in oxides usually puts it 0.2 to 0.7 eV under the highest, and with nitrogen can put it further. Its conduction edge passes over up to as many empty levels that are spread over fewer than ten atoms.", "run_times": ["r²SCAN and HSE06 on the channel's crystal (4 atoms): 11 s on 16 vCPUs (Intel Xeon).", "melt, quench and vibrations of the glass with PET-MAD, 6 runs (110 atoms): 1,062 to 2,281 s each on 4 vCPUs (AMD EPYC, Intel Xeon).", "r²SCAN relaxation of the glass in the DFT code, 6 runs (110 atoms): 134 to 514 s each on 16 vCPUs (AMD EPYC, Intel Xeon).", "levels of the glass in the DFT code, once with HSE06 and twice with dielectric-dependent PBE0, 6 runs (110 atoms): 284 to 524 s each on 16 vCPUs (AMD EPYC, Intel Xeon).", "melt and quench of the insulator on the channel with PET-MAD, 10 runs (292 atoms): 1,107 to 1,439 s each on 16 vCPUs (AMD EPYC).", "r²SCAN relaxation of the stack in the DFT code, 10 runs (382 atoms): 378 to 1,199 s each on 16 vCPUs (Intel Xeon)."]}